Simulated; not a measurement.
{"formula": "ZnSeO3", "space_group": "Pnma", "property": "point defect", "of": {"defect": "Al on Zn's site"}, "method": {"name": "HSE06 supercell at one k-point, with the atoms held where r²SCAN left them after a search in PBEsol, and corrected for its size", "program": "VASP 6.6.1, with our DFT code for the band gap and the permittivities, and pydefect 0.10.1 for the correction"}, "notes": ["Charges from +1 to −1 were calculated, in a supercell of 80 atoms whose images lie 10.1 Å apart. There, at one mean-value k-point, away from Γ, VASP relaxed eleven defect structures with PBEsol, and then, with r²SCAN, the best at each charge that the defect held. A relaxation stops, often at its first step in the second functional, once it is predicted to gain under 4 meV more in the first or 8 meV in the second, and that gain is counted. One that runs out of steps may have up to 50 meV left. The size correction (after Kumagai and Oba) uses a static permittivity of 10 to 21 by axis.", "Only the nearest neighbours are listed, so longer bonds may be left out.", "The remaining notes are on the crystal's structure and ground state.", "A real form can lie above another if it is made at high pressure or temperature. DFT can also misrank two forms, as r²SCAN puts rutile above anatase, and hcp Co above bcc.", "The gap in r²SCAN is typically 20 to 30% too narrow, by our tests."], "caution": "Some of these results are doubtful; see the notes after them.", "structure": {"cell": {"a": 5.929, "b": 7.661, "c": 5.046}, "sites": [["Zn", "4a", 0, 0, 0], ["Se", "4c", 0.0271, 0.25, 0.484], ["O", "4c", 0.0743, 0.25, 0.8203], ["O", "8d", 0.1878, 0.0777, 0.3679]], "relaxed_in": "r²SCAN", "starting_structure": "a calculated one from the Materials Project"}, "values": {"host_band_gap_eV": 5.18, "stable_charges": null, "transition_levels": [{"charges": "+1/-1", "above_valence_band_eV": null, "below_conduction_band_eV": null}]}, "ground_state": {"method": "r²SCAN", "program": "our DFT code", "energy_above_hull_meV_per_atom": 44, "magnetic_order": "none"}, "notes_on_the_results": {"notes": ["VASP then ran HSE06 on three of the defect's structures and on the perfect cell, with the atoms held. Those are the states that were stable in r²SCAN or might become so, and the hybrid hasn't tested any other charge. The valence-band top is the perfect cell's highest level, moved by r²SCAN's step from its k-point to the true top, and the gap of 5.2 eV is HSE06's by our DFT code.", "The study in r²SCAN has these doubts. At a charge of −1, but for the move of the conduction-band bottom to HSE06's, electrons are bound hardly more deeply than in the perfect crystal, if at all, and may lie on the host. So that charge isn't counted. Whether a charge more negative than +1 is stable isn't known, since that turns on an energy that this method can't give. The hybrid ran only on its structures, so a level beside a charge of −1 isn't settled here either.", "As the Fermi level rises through the gap, the defect's charge seems to go from +1 to −1. (+1/−1) isn't settled, and came out 3.76 eV above the valence-band top and 1.41 eV below the conduction-band bottom. It takes more than one electron at once (negative U), and there the charge 0 lies 0.35 eV higher.", "Counting from the valence-band top, the study from r²SCAN's energies, in the same gap, has (+1/−1) at 3.62 eV. Not all of that study's levels are settled.", "At a charge of +1, it has 6 O at 1.88 to 2.03 Å, where Zn had 6 O at 2.06 to 2.25 Å. At a charge of −1, it has 6 O at 1.74 to 2.25 Å, where Zn had 6 O at 2.06 to 2.25 Å, and one O atom has moved 0.9 Å off its site.", "At a charge of −1, HSE06 leaves a force of 0.7 eV/Å, net of any in the perfect cell, on an atom, so that state might gain up to some tenths of an eV by relaxing.", "HSE06 often makes so wide a gap too narrow, by a few tenths of an eV or, in the widest, by over 2 eV, so levels may lie further from one edge or both than is given, and one just inside the true gap may be missed.", "The remaining notes are on the crystal's structure and ground state.", "The crystal lies 44 meV per atom above another structure of this formula, a measured one (COD 9017370) in space group Pbca."], "on_the_method": {"known_error": "Twenty donors' levels were 0.13 eV from measured ones on average, but the eight deeper than 0.1 eV were 0.3 off and the worst 1.2."}}, "run_times": {"this_property": ["Our DFT code, r²SCAN single point (20 atoms, 54 k-points): 9 s on 4 vCPUs (Intel Xeon 6975P-C).", "Our DFT code, HSE06 single point with band energies (20 atoms, 24 k-points, bands at 3 k-points): 77 s on 16 vCPUs (Intel Xeon).", "Our DFT code, r²SCAN single point with band energies (20 atoms, 96 k-points, bands at 4 k-points): 12 s on 4 vCPUs (Intel Xeon).", "Our DFT code, r²SCAN DFPT Γ-point phonons, permittivity and Born charges with their ground state (20 atoms, 54 k-points, further k-points of its own for the field's response): 56 s on 16 vCPUs (AMD EPYC).", "pydefect, finite-size charge corrections, 12 runs: 2 to 3 s each on 4 vCPUs (AMD EPYC), summing to 28 s.", "Its runs, timed or not, include those on the perfect crystal, and the semilocal search for the defect's structures."]}}